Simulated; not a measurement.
{"formula": "Cr2SiO4", "space_group": "Fddd", "property": "the elastic constants, and the bulk, shear and Young's moduli", "method": {"name": "small strains, starting from the crystal as relaxed in BLYP", "program": "our DFT code", "run_in": "BLYP", "as_run": ["Our DFT code strained the relaxed crystal, in BLYP."], "by_quantity": ["bulk modulus: BLYP, Hill's mean"], "in_general": "The cell is strained slightly along each independent direction, its atoms are relaxed, and the elastic constants are read from the stresses, in the ground state's own method and magnetic order. The moduli are Hill's means for a dense polycrystal at 0 K. They say how a perfect crystal gives at first, and nothing of when it yields or breaks. Our DFT code, VASP or ABINIT gives the forces and stresses, and our own scripts fit the constants to them. Outside our DFT code they also relax the atoms, and they correct VASP's stress for its cutoff."}, "notes": ["Our DFT code strained the relaxed crystal, in BLYP."], "caution": "Some of these results are doubtful; see the notes after them.", "values": {"bulk_modulus_in_GPa": 89, "shear_modulus_in_GPa": 54, "Young's_modulus_in_GPa": 134}, "structure": {"origin_choice": 2, "cell": {"a": 5.811, "b": 10.403, "c": 11.014}, "sites": [["Cr", "16f", 0.125, 0.5096, 0.125], ["Si", "8a", 0.125, 0.125, 0.125], ["O", "32h", 0.0483, 0.2783, 0.4512]], "relaxed_in": "BLYP", "starting_structure": "a measured one from the Crystallography Open Database"}, "notes_on_the_results": {"notes": ["Elastic constants in GPa (atoms relaxed under strains of about 1%, x along a and y in the plane of a and b): C₁₁ = 305, C₁₂ = 45.9, C₁₃ = 140, C₂₂ = 55.5, C₂₃ = 57.2, C₃₃ = 270, C₄₄ = 47.3, C₅₅ = 79.1, C₆₆ = 50.3.", "A polycrystal, by Hill's mean: bulk modulus 89.5 GPa, shear modulus 53.5 GPa, Young's modulus 134 GPa, Poisson's ratio 0.25. The crystal is so anisotropic that the mean is only a rough guide, since Reuss's and Voigt's bounds put the bulk modulus between 55.0 and 124 GPa."]}, "run_times": {"this_calculation": ["Our DFT code, BLYP relaxation in a fixed cell for the elastic constants, 7 runs (14 atoms, 5×5×5 k-mesh, spin-polarised): from 14 s to 39 s (both of those: 5 steps) on 16 vCPUs, summing to 3.1 min."]}}